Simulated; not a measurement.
{"formula": "EuNiGe", "space_group": "P2_1/c", "property": "plasma frequency and Fermi velocity", "method": {"name": "r²SCAN", "program": "The DFT code and BoltzTraP2 26.3.1", "known_error": "In our tests on 28 metals, its plasma frequencies missed the measured ones by 13% in the median and were mostly too high, most of all in the magnets Fe and FeSn, at 1.7 and 2.6 times the measured."}, "notes": ["BoltzTraP2 interpolated the bands from 637 irreducible k-points. The sums over the Fermi surface are at 300 K, without spin–orbit coupling. The plasma frequency is Drude's, unscreened. All electrons are taken to have one mean free path λ, which isn't calculated. Correlations that make electrons heavier are left out.", "These are the figures of the magnetic order that is given, and can change much with that order.", "The remaining notes are on the crystal's structure and ground state.", "r²SCAN puts Eu's filled 4f levels too high, which narrows the gap of a compound of divalent Eu or closes it, and its volume can be 5% too small. It also binds trivalent Eu too weakly, by about 0.6 eV for each Eu atom beyond its usual error, in our test against measurement.", "r²SCAN can choose the wrong magnetic order in a metal."], "values": {"plasma_frequency_eV": 1.89, "rms_fermi_velocity_1e5_m_per_s": 2.3, "resistivity_times_mean_free_path_1e-16_ohm_m2": 36.1, "lowest_plasma_frequency_eV": 1.55, "highest_plasma_frequency_eV": 2.21, "resistivity_times_mean_free_path_along_best_axis_1e-16_ohm_m2": 28.9, "resistivity_times_mean_free_path_along_worst_axis_1e-16_ohm_m2": 49.0, "spin_polarisation_of_current_percent": -5}, "structure": {"cell": {"a": 6.101, "b": 6.156, "c": 7.513, "beta": 120.46}, "sites": [["Eu", "4e", 0.1975, 0.1394, 0.394], ["Ni", "4e", 0.3868, 0.5952, 0.3262], ["Ge", "4e", 0.2752, 0.6455, 0.5765]], "relaxed_in": "r²SCAN", "starting_structure": "a calculated one from the Materials Project"}, "ground_state": {"method": "r²SCAN", "program": "dft", "energy_above_hull_meV_per_atom": 0, "magnetic_order": "ferromagnetic"}, "notes_on_the_results": {"notes": ["The plasma frequency is 2.21 eV at 17° from a, 1.84 along b and 1.55 at 17° from the normal to the ab plane, with a root mean square of 1.89.", "The resistivity times λ is 28.9 × 10⁻¹⁶ Ω m² at 12° from [10−1], 35.7 along b and 49.0 at 2° from [101], with a harmonic mean of 36.1.", "The mean plasma frequency is 1.30 eV for the majority spin and 1.37 eV for the minority spin, which add in squares. In these sums the two spins have 0.40 and 0.12 states per eV and atom, with root-mean-square velocities of 1.80 and 3.49 × 10⁵ m/s. With one relaxation time, the current's spin polarisation is 5%, in favour of the minority spin."]}, "run_times": {"this_property": ["r²SCAN single point with band energies, 6 runs (12 atoms, 392 k-points, spin-polarised): from 51 s (bands at 96 k-points) to 72 s (bands at 248 k-points) on 16 vCPUs (AMD EPYC), summing to 6.5 min.", "BoltzTraP2, band interpolation and Boltzmann transport, 3 runs (12 atoms, 36 bands): from 9 s (96 irreducible k-points) to 10 s (637 irreducible k-points) on 4 vCPUs (AMD EPYC), summing to 28 s.", "Together these used 1.8 vCPU-hours."]}}